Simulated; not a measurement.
{"series": "dissociative adsorption, as the cover of the other sites changes (reaction: NH₃(g) → NH₂* + H*; crystal: Ge; face: (001)-2×1; at the two atoms of one dimer (bare Ge and bare Ge))", "what_changes": "the cover of the other sites", "about": "These values are gathered from the members' own records, and the series may have further members that aren't given here. A pair of members is compared in the methods that have both. The methods disagree on it if two put it in opposite orders, each by more than any stated margin, and it's otherwise too close to tell if one is within that margin. Signs are counted likewise. A percentage is null where the mean size is within the margin. Agreement between methods doesn't show that they're right.", "quantities": [{"quantity": "the barrier from the lowest earlier minimum on the surface to the saddle, in eV", "methods_and_checks": [{"for": ["Cl", "H"], "about": "Plane-wave PAW DFT on slabs in the DFT code, with no zero-point terms. A learned potential proposed the structures, r²SCAN+rVV10 converged them, and any other method is a single point on those. This sort of step missed our check against measurements. Against 3 measured activation energies of hydrides' and HCl's sticking on Si(001) and Ge(001), with zero-point terms added and the lowest of our mechanisms for each, r²SCAN+rVV10 was off by 0.33 eV on average (98% of their mean size), and too low in each. On the same structures the error was 0.26 eV (77%) in HSE06-D3(BJ), 0.21 eV (62%) in rev-vdW-DF2, 0.19 eV (57%) in RPBE. An apparent activation energy of sticking is only a rough measure of the saddle's energy from the gas. RPBE has no dispersion term, so can put a state that dispersion binds, as it does a large adsorbed molecule, far too high. The methods' agreement is therefore also counted without it. A value “on a cluster” is a hybrid's on the slab, corrected to the named method on a cluster that is cut from it, and so isn't independent of that hybrid's."}, {"for": ["none"], "about": "Plane-wave PAW DFT on slabs in the DFT code, with no zero-point terms. A learned potential proposed the structures, r²SCAN+rVV10 converged them, and any other method is a single point on those. This sort of step missed our check against measurements. Against 3 measured activation energies of hydrides' and HCl's sticking on Si(001) and Ge(001), with zero-point terms added and the lowest of our mechanisms for each, r²SCAN+rVV10 was off by 0.33 eV on average (98% of their mean size), and too low in each. On the same structures the error was 0.26 eV (77%) in HSE06-D3(BJ), 0.21 eV (62%) in rev-vdW-DF2, 0.19 eV (57%) in RPBE. An apparent activation energy of sticking is only a rough measure of the saddle's energy from the gas. RPBE has no dispersion term, so can put a state that dispersion binds, as it does a large adsorbed molecule, far too high. The methods' agreement is therefore also counted without it."}], "members": [{"member": "Cl", "r²SCAN+rVV10": 1.67, "HSE06-D3(BJ)": 1.8, "rev-vdW-DF2": 1.81, "RPBE": 1.83, "ωB97M-V on a cluster": 1.93}, {"member": "H", "r²SCAN+rVV10": 1.2, "HSE06-D3(BJ)": 1.32, "rev-vdW-DF2": 1.27, "RPBE": 1.32, "ωB97M-V on a cluster": 1.45}, {"member": "none", "r²SCAN+rVV10": 1.32, "HSE06-D3(BJ)": 1.44, "rev-vdW-DF2": 1.34, "RPBE": 1.4}], "agreement": {"margin": 0.03, "all methods but RPBE and ωB97M-V on a cluster": {"on_each_member's_sign": {"agree": 3, "disagree": 0}, "on_each_pair's_order": {"agree": 3, "disagree": 0}}, "all methods": {"on_each_member's_sign": {"agree": 3, "disagree": 0}, "on_each_pair's_order": {"agree": 3, "disagree": 0}}, "HSE06-D3(BJ) against r²SCAN+rVV10": {"on_each_member's_sign": {"agree": 3, "disagree": 0}, "on_each_pair's_order": {"agree": 3, "disagree": 0}, "mean_difference": 0.123, "mean_absolute_difference_as_percent_of_the_mean_size": 8.8, "mean_absolute_difference_in_changes_between_members_as_percent_of_their_mean_size": 2.1}, "rev-vdW-DF2 against r²SCAN+rVV10": {"on_each_member's_sign": {"agree": 3, "disagree": 0}, "on_each_pair's_order": {"agree": 3, "disagree": 0}, "mean_difference": 0.0767, "mean_absolute_difference_as_percent_of_the_mean_size": 5.5, "mean_absolute_difference_in_changes_between_members_as_percent_of_their_mean_size": 25.5}, "RPBE against r²SCAN+rVV10": {"on_each_member's_sign": {"agree": 3, "disagree": 0}, "on_each_pair's_order": {"agree": 3, "disagree": 0}, "mean_difference": 0.12, "mean_absolute_difference_as_percent_of_the_mean_size": 8.6, "mean_absolute_difference_in_changes_between_members_as_percent_of_their_mean_size": 17.0}, "ωB97M-V on a cluster against r²SCAN+rVV10": {"on_each_member's_sign": {"agree": 2, "disagree": 0}, "on_each_pair's_order": {"agree": 1, "disagree": 0}, "mean_difference": 0.255, "mean_absolute_difference_as_percent_of_the_mean_size": 17.8, "mean_absolute_difference_in_changes_between_members_as_percent_of_their_mean_size": 2.1}}}, {"quantity": "the largest rise on the whole way from the reactants to the products, any desorption included, in eV", "methods_and_checks": [{"for": ["Cl", "H"], "about": "Plane-wave PAW DFT on slabs in the DFT code, with no zero-point terms. A learned potential proposed the structures, r²SCAN+rVV10 converged them, and any other method is a single point on those. This sort of step missed our check against measurements. Against 3 measured activation energies of hydrides' and HCl's sticking on Si(001) and Ge(001), with zero-point terms added and the lowest of our mechanisms for each, r²SCAN+rVV10 was off by 0.33 eV on average (98% of their mean size), and too low in each. On the same structures the error was 0.26 eV (77%) in HSE06-D3(BJ), 0.21 eV (62%) in rev-vdW-DF2, 0.19 eV (57%) in RPBE. An apparent activation energy of sticking is only a rough measure of the saddle's energy from the gas. RPBE has no dispersion term, so can put a state that dispersion binds, as it does a large adsorbed molecule, far too high. The methods' agreement is therefore also counted without it. A value “on a cluster” is a hybrid's on the slab, corrected to the named method on a cluster that is cut from it, and so isn't independent of that hybrid's."}, {"for": ["none"], "about": "Plane-wave PAW DFT on slabs in the DFT code, with no zero-point terms. A learned potential proposed the structures, r²SCAN+rVV10 converged them, and any other method is a single point on those. This sort of step missed our check against measurements. Against 3 measured activation energies of hydrides' and HCl's sticking on Si(001) and Ge(001), with zero-point terms added and the lowest of our mechanisms for each, r²SCAN+rVV10 was off by 0.33 eV on average (98% of their mean size), and too low in each. On the same structures the error was 0.26 eV (77%) in HSE06-D3(BJ), 0.21 eV (62%) in rev-vdW-DF2, 0.19 eV (57%) in RPBE. An apparent activation energy of sticking is only a rough measure of the saddle's energy from the gas. RPBE has no dispersion term, so can put a state that dispersion binds, as it does a large adsorbed molecule, far too high. The methods' agreement is therefore also counted without it."}], "members": [{"member": "Cl", "r²SCAN+rVV10": 1.67, "HSE06-D3(BJ)": 1.8, "rev-vdW-DF2": 1.81, "RPBE": 1.83, "ωB97M-V on a cluster": 1.93}, {"member": "H", "r²SCAN+rVV10": 1.2, "HSE06-D3(BJ)": 1.32, "rev-vdW-DF2": 1.27, "RPBE": 1.32, "ωB97M-V on a cluster": 1.45}, {"member": "none", "r²SCAN+rVV10": 1.32, "HSE06-D3(BJ)": 1.44, "rev-vdW-DF2": 1.34, "RPBE": 1.4}], "agreement": {"margin": 0.03, "all methods but RPBE and ωB97M-V on a cluster": {"on_each_member's_sign": {"agree": 3, "disagree": 0}, "on_each_pair's_order": {"agree": 3, "disagree": 0}}, "all methods": {"on_each_member's_sign": {"agree": 3, "disagree": 0}, "on_each_pair's_order": {"agree": 3, "disagree": 0}}, "HSE06-D3(BJ) against r²SCAN+rVV10": {"on_each_member's_sign": {"agree": 3, "disagree": 0}, "on_each_pair's_order": {"agree": 3, "disagree": 0}, "mean_difference": 0.123, "mean_absolute_difference_as_percent_of_the_mean_size": 8.8, "mean_absolute_difference_in_changes_between_members_as_percent_of_their_mean_size": 2.1}, "rev-vdW-DF2 against r²SCAN+rVV10": {"on_each_member's_sign": {"agree": 3, "disagree": 0}, "on_each_pair's_order": {"agree": 3, "disagree": 0}, "mean_difference": 0.0767, "mean_absolute_difference_as_percent_of_the_mean_size": 5.5, "mean_absolute_difference_in_changes_between_members_as_percent_of_their_mean_size": 25.5}, "RPBE against r²SCAN+rVV10": {"on_each_member's_sign": {"agree": 3, "disagree": 0}, "on_each_pair's_order": {"agree": 3, "disagree": 0}, "mean_difference": 0.12, "mean_absolute_difference_as_percent_of_the_mean_size": 8.6, "mean_absolute_difference_in_changes_between_members_as_percent_of_their_mean_size": 17.0}, "ωB97M-V on a cluster against r²SCAN+rVV10": {"on_each_member's_sign": {"agree": 2, "disagree": 0}, "on_each_pair's_order": {"agree": 1, "disagree": 0}, "mean_difference": 0.255, "mean_absolute_difference_as_percent_of_the_mean_size": 17.8, "mean_absolute_difference_in_changes_between_members_as_percent_of_their_mean_size": 2.1}}}, {"quantity": "the saddle's energy from the gas, in eV", "methods_and_checks": [{"for": ["Cl", "H"], "about": "Plane-wave PAW DFT on slabs in the DFT code, with no zero-point terms. A learned potential proposed the structures, r²SCAN+rVV10 converged them, and any other method is a single point on those. This sort of step missed our check against measurements. Against 3 measured activation energies of hydrides' and HCl's sticking on Si(001) and Ge(001), with zero-point terms added and the lowest of our mechanisms for each, r²SCAN+rVV10 was off by 0.33 eV on average (98% of their mean size), and too low in each. On the same structures the error was 0.26 eV (77%) in HSE06-D3(BJ), 0.21 eV (62%) in rev-vdW-DF2, 0.19 eV (57%) in RPBE. An apparent activation energy of sticking is only a rough measure of the saddle's energy from the gas. RPBE has no dispersion term, so can put a state that dispersion binds, as it does a large adsorbed molecule, far too high. The methods' agreement is therefore also counted without it. A value “on a cluster” is a hybrid's on the slab, corrected to the named method on a cluster that is cut from it, and so isn't independent of that hybrid's."}, {"for": ["none"], "about": "Plane-wave PAW DFT on slabs in the DFT code, with no zero-point terms. A learned potential proposed the structures, r²SCAN+rVV10 converged them, and any other method is a single point on those. This sort of step missed our check against measurements. Against 3 measured activation energies of hydrides' and HCl's sticking on Si(001) and Ge(001), with zero-point terms added and the lowest of our mechanisms for each, r²SCAN+rVV10 was off by 0.33 eV on average (98% of their mean size), and too low in each. On the same structures the error was 0.26 eV (77%) in HSE06-D3(BJ), 0.21 eV (62%) in rev-vdW-DF2, 0.19 eV (57%) in RPBE. An apparent activation energy of sticking is only a rough measure of the saddle's energy from the gas. RPBE has no dispersion term, so can put a state that dispersion binds, as it does a large adsorbed molecule, far too high. The methods' agreement is therefore also counted without it."}], "members": [{"member": "Cl", "r²SCAN+rVV10": -0.18, "HSE06-D3(BJ)": -0.04, "rev-vdW-DF2": 0.12, "RPBE": 0.56, "ωB97M-V on a cluster": 0.04}, {"member": "H", "r²SCAN+rVV10": 0.07, "HSE06-D3(BJ)": 0.2, "rev-vdW-DF2": 0.29, "RPBE": 0.67, "ωB97M-V on a cluster": 0.28}, {"member": "none", "r²SCAN+rVV10": 0.12, "HSE06-D3(BJ)": 0.28, "rev-vdW-DF2": 0.36, "RPBE": 0.77}], "agreement": {"margin": 0.03, "all methods but RPBE and ωB97M-V on a cluster": {"on_each_member's_sign": {"agree": 2, "disagree": 1}, "on_each_pair's_order": {"agree": 3, "disagree": 0}}, "all methods": {"on_each_member's_sign": {"agree": 2, "disagree": 1}, "on_each_pair's_order": {"agree": 3, "disagree": 0}}, "HSE06-D3(BJ) against r²SCAN+rVV10": {"on_each_member's_sign": {"agree": 3, "disagree": 0}, "on_each_pair's_order": {"agree": 3, "disagree": 0}, "mean_difference": 0.143, "mean_absolute_difference_as_percent_of_the_mean_size": 116.2, "mean_absolute_difference_in_changes_between_members_as_percent_of_their_mean_size": 10.0}, "rev-vdW-DF2 against r²SCAN+rVV10": {"on_each_member's_sign": {"agree": 2, "disagree": 1}, "on_each_pair's_order": {"agree": 3, "disagree": 0}, "mean_difference": 0.253, "mean_absolute_difference_as_percent_of_the_mean_size": 205.4, "mean_absolute_difference_in_changes_between_members_as_percent_of_their_mean_size": 26.7}, "RPBE against r²SCAN+rVV10": {"on_each_member's_sign": {"agree": 2, "disagree": 1}, "on_each_pair's_order": {"agree": 3, "disagree": 0}, "mean_difference": 0.663, "mean_absolute_difference_as_percent_of_the_mean_size": 537.8, "mean_absolute_difference_in_changes_between_members_as_percent_of_their_mean_size": 46.7}, "ωB97M-V on a cluster against r²SCAN+rVV10": {"on_each_member's_sign": {"agree": 1, "disagree": 1}, "on_each_pair's_order": {"agree": 1, "disagree": 0}, "mean_difference": 0.215, "mean_absolute_difference_as_percent_of_the_mean_size": 172.0, "mean_absolute_difference_in_changes_between_members_as_percent_of_their_mean_size": 4.0}}}, {"quantity": "the adsorption energy, in eV", "methods_and_checks": [{"for": ["Cl", "H"], "about": "Plane-wave PAW DFT on slabs in the DFT code, with no zero-point terms. A learned potential proposed the structures, r²SCAN+rVV10 converged them, and any other method is a single point on those. This sort of step missed our check against measurements. Against 3 measured activation energies of hydrides' and HCl's sticking on Si(001) and Ge(001), with zero-point terms added and the lowest of our mechanisms for each, r²SCAN+rVV10 was off by 0.33 eV on average (98% of their mean size), and too low in each. On the same structures the error was 0.26 eV (77%) in HSE06-D3(BJ), 0.21 eV (62%) in rev-vdW-DF2, 0.19 eV (57%) in RPBE. An apparent activation energy of sticking is only a rough measure of the saddle's energy from the gas. RPBE has no dispersion term, so can put a state that dispersion binds, as it does a large adsorbed molecule, far too high. The methods' agreement is therefore also counted without it. A value “on a cluster” is a hybrid's on the slab, corrected to the named method on a cluster that is cut from it, and so isn't independent of that hybrid's."}, {"for": ["none"], "about": "Plane-wave PAW DFT on slabs in the DFT code, with no zero-point terms. A learned potential proposed the structures, r²SCAN+rVV10 converged them, and any other method is a single point on those. This sort of step missed our check against measurements. Against 3 measured activation energies of hydrides' and HCl's sticking on Si(001) and Ge(001), with zero-point terms added and the lowest of our mechanisms for each, r²SCAN+rVV10 was off by 0.33 eV on average (98% of their mean size), and too low in each. On the same structures the error was 0.26 eV (77%) in HSE06-D3(BJ), 0.21 eV (62%) in rev-vdW-DF2, 0.19 eV (57%) in RPBE. An apparent activation energy of sticking is only a rough measure of the saddle's energy from the gas. RPBE has no dispersion term, so can put a state that dispersion binds, as it does a large adsorbed molecule, far too high. The methods' agreement is therefore also counted without it."}], "members": [{"member": "Cl", "r²SCAN+rVV10": -1.85, "HSE06-D3(BJ)": -1.84, "rev-vdW-DF2": -1.7, "RPBE": -1.27, "ωB97M-V on a cluster": -1.89}, {"member": "H", "r²SCAN+rVV10": -1.13, "HSE06-D3(BJ)": -1.12, "rev-vdW-DF2": -0.97, "RPBE": -0.64, "ωB97M-V on a cluster": -1.17}, {"member": "none", "r²SCAN+rVV10": -1.2, "HSE06-D3(BJ)": -1.16, "rev-vdW-DF2": -0.98, "RPBE": -0.63}], "agreement": {"margin": 0.03, "all methods but RPBE and ωB97M-V on a cluster": {"on_each_member's_sign": {"agree": 3, "disagree": 0}, "on_each_pair's_order": {"agree": 2, "disagree": 0, "too_close_to_tell": 1}}, "all methods": {"on_each_member's_sign": {"agree": 3, "disagree": 0}, "on_each_pair's_order": {"agree": 2, "disagree": 0, "too_close_to_tell": 1}}, "HSE06-D3(BJ) against r²SCAN+rVV10": {"on_each_member's_sign": {"agree": 3, "disagree": 0}, "on_each_pair's_order": {"agree": 3, "disagree": 0}, "mean_difference": 0.02, "mean_absolute_difference_as_percent_of_the_mean_size": 1.4, "mean_absolute_difference_in_changes_between_members_as_percent_of_their_mean_size": 4.2}, "rev-vdW-DF2 against r²SCAN+rVV10": {"on_each_member's_sign": {"agree": 3, "disagree": 0}, "on_each_pair's_order": {"agree": 2, "disagree": 0, "too_close_to_tell": 1}, "mean_difference": 0.177, "mean_absolute_difference_as_percent_of_the_mean_size": 12.7, "mean_absolute_difference_in_changes_between_members_as_percent_of_their_mean_size": 9.7}, "RPBE against r²SCAN+rVV10": {"on_each_member's_sign": {"agree": 3, "disagree": 0}, "on_each_pair's_order": {"agree": 2, "disagree": 0, "too_close_to_tell": 1}, "mean_difference": 0.547, "mean_absolute_difference_as_percent_of_the_mean_size": 39.2, "mean_absolute_difference_in_changes_between_members_as_percent_of_their_mean_size": 12.5}, "ωB97M-V on a cluster against r²SCAN+rVV10": {"on_each_member's_sign": {"agree": 2, "disagree": 0}, "on_each_pair's_order": {"agree": 1, "disagree": 0}, "mean_difference": -0.04, "mean_absolute_difference_as_percent_of_the_mean_size": 2.7, "mean_absolute_difference_in_changes_between_members_as_percent_of_their_mean_size": 0.0}}}, {"quantity": "the reaction energy, in eV", "methods_and_checks": [{"for": ["Cl", "H"], "about": "Plane-wave PAW DFT on slabs in the DFT code, with no zero-point terms. A learned potential proposed the structures, r²SCAN+rVV10 converged them, and any other method is a single point on those. This sort of step missed our check against measurements. Against 3 measured activation energies of hydrides' and HCl's sticking on Si(001) and Ge(001), with zero-point terms added and the lowest of our mechanisms for each, r²SCAN+rVV10 was off by 0.33 eV on average (98% of their mean size), and too low in each. On the same structures the error was 0.26 eV (77%) in HSE06-D3(BJ), 0.21 eV (62%) in rev-vdW-DF2, 0.19 eV (57%) in RPBE. An apparent activation energy of sticking is only a rough measure of the saddle's energy from the gas. RPBE has no dispersion term, so can put a state that dispersion binds, as it does a large adsorbed molecule, far too high. The methods' agreement is therefore also counted without it. A value “on a cluster” is a hybrid's on the slab, corrected to the named method on a cluster that is cut from it, and so isn't independent of that hybrid's."}, {"for": ["none"], "about": "Plane-wave PAW DFT on slabs in the DFT code, with no zero-point terms. A learned potential proposed the structures, r²SCAN+rVV10 converged them, and any other method is a single point on those. This sort of step missed our check against measurements. Against 3 measured activation energies of hydrides' and HCl's sticking on Si(001) and Ge(001), with zero-point terms added and the lowest of our mechanisms for each, r²SCAN+rVV10 was off by 0.33 eV on average (98% of their mean size), and too low in each. On the same structures the error was 0.26 eV (77%) in HSE06-D3(BJ), 0.21 eV (62%) in rev-vdW-DF2, 0.19 eV (57%) in RPBE. An apparent activation energy of sticking is only a rough measure of the saddle's energy from the gas. RPBE has no dispersion term, so can put a state that dispersion binds, as it does a large adsorbed molecule, far too high. The methods' agreement is therefore also counted without it."}], "members": [{"member": "Cl", "r²SCAN+rVV10": -1.29, "HSE06-D3(BJ)": -1.2, "rev-vdW-DF2": -0.85, "RPBE": -0.5, "ωB97M-V on a cluster": -1.3}, {"member": "H", "r²SCAN+rVV10": -1.15, "HSE06-D3(BJ)": -1.08, "rev-vdW-DF2": -0.76, "RPBE": -0.47, "ωB97M-V on a cluster": -1.2}, {"member": "none", "r²SCAN+rVV10": -1.01, "HSE06-D3(BJ)": -0.91, "rev-vdW-DF2": -0.63, "RPBE": -0.31}], "agreement": {"margin": 0.03, "all methods but RPBE and ωB97M-V on a cluster": {"on_each_member's_sign": {"agree": 3, "disagree": 0}, "on_each_pair's_order": {"agree": 3, "disagree": 0}}, "all methods": {"on_each_member's_sign": {"agree": 3, "disagree": 0}, "on_each_pair's_order": {"agree": 2, "disagree": 0, "too_close_to_tell": 1}}, "HSE06-D3(BJ) against r²SCAN+rVV10": {"on_each_member's_sign": {"agree": 3, "disagree": 0}, "on_each_pair's_order": {"agree": 3, "disagree": 0}, "mean_difference": 0.0867, "mean_absolute_difference_as_percent_of_the_mean_size": 7.5, "mean_absolute_difference_in_changes_between_members_as_percent_of_their_mean_size": 10.7}, "rev-vdW-DF2 against r²SCAN+rVV10": {"on_each_member's_sign": {"agree": 3, "disagree": 0}, "on_each_pair's_order": {"agree": 3, "disagree": 0}, "mean_difference": 0.403, "mean_absolute_difference_as_percent_of_the_mean_size": 35.1, "mean_absolute_difference_in_changes_between_members_as_percent_of_their_mean_size": 21.4}, "RPBE against r²SCAN+rVV10": {"on_each_member's_sign": {"agree": 3, "disagree": 0}, "on_each_pair's_order": {"agree": 2, "disagree": 0, "too_close_to_tell": 1}, "mean_difference": 0.723, "mean_absolute_difference_as_percent_of_the_mean_size": 62.9, "mean_absolute_difference_in_changes_between_members_as_percent_of_their_mean_size": 39.3}, "ωB97M-V on a cluster against r²SCAN+rVV10": {"on_each_member's_sign": {"agree": 2, "disagree": 0}, "on_each_pair's_order": {"agree": 1, "disagree": 0}, "mean_difference": -0.03, "mean_absolute_difference_as_percent_of_the_mean_size": 2.5, "mean_absolute_difference_in_changes_between_members_as_percent_of_their_mean_size": 28.6}}}]}